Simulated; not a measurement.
{"formula": "Zn2P2S7", "space_group": "C2", "property": "second-order optical susceptibility", "method": {"name": "r²SCAN perturbation theory to third order, for the electrons at low frequency with the ions held", "program": "The DFT code, with our own scripts for the figures over directions", "known_error": "In our tests on 17 crystals with gaps over 1.5 eV in r²SCAN, a main entry was typically 15% from the one measured with infrared light and at worst 3 times it, in NaNO₂, and small entries were far rougher."}, "notes": ["The response has local fields but no excitons, and keeps r²SCAN's own gap, which is about 2.8 eV on its k-mesh, though a mesh can miss the band edges.", "d is half of χ⁽²⁾, in Voigt's notation with x along a, y along b and z normal to both. Symmetry, and Kleinman's at low frequency, gives the entries that aren't listed, and all change sign in the inverted crystal.", "A powder's d is Kurtz and Perry's root mean square over orientations, which ignores phase matching. The largest d is a size, without its sign.", "The remaining notes are on the crystal's structure and ground state.", "The gap in r²SCAN is typically 20 to 30% too narrow, by our tests."], "structure": {"cell": {"a": 10.647, "b": 5.617, "c": 8.294, "beta": 105.78}, "sites": [["Zn", "4c", 0.2048, 0, 0.6484], ["P", "4c", 0.0771, 0.9723, 0.2096], ["S", "2a", 0, 0.204, 0], ["S", "4c", 0.0525, 0.7617, 0.7252], ["S", "4c", 0.1356, 0.2301, 0.3968], ["S", "4c", 0.2201, 0.789, 0.1506]], "relaxed_in": "r²SCAN", "starting_structure": "a calculated one from the Open Quantum Materials Database"}, "values": {"powder_d_pm_per_V": 16.1, "largest_d_with_pump_and_harmonic_polarised_alike_pm_per_V": 24.4, "light_polarised_for_that_d": "at θ = 82° from z and φ = 144° from x", "d_pm_per_V": {"d16": -19.7, "d23": 15.8, "d14": 6.24, "d22": -2.13}, "refractive_indices_for_light_polarised": {"along b": 2.234, "at θ = 71° from z and φ = 180° from x": 2.303, "at θ = 19° from z and φ = 0° from x": 2.376}, "miller_ratio_pm_per_V": 0.201}, "ground_state": {"method": "r²SCAN", "program": "dft", "energy_above_hull_meV_per_atom": 9, "magnetic_order": "none"}, "notes_on_the_results": {"notes": ["Miller's ratio is the powder's d over the cube of the mean linear susceptibility. The run bounds its own numerical error at 0.02 pm/V in an entry of d."]}, "run_times": {"this_property": ["r²SCAN DFPT Raman tensors and χ⁽²⁾ with their ground state (11 atoms, 48 k-points, further k-points of its own for the field's response): 65 s on 16 vCPUs (Intel Xeon)."]}}